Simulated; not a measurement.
{"formula": "Pd15Sn4Sb", "space_group": "P4/mmm", "property": "Bader charges", "method": {"name": "r²SCAN, with Bader's analysis of the density", "program": "our DFT code", "known_error": "In our tests on over 100 crystals, our DFT code's and VASP's mean charges of an element differed by 0.01 e in the median, and by about 0.3 e at most, in perchlorates, where our DFT code's match a calculation with all the electrons."}, "notes": ["Sites are numbered by element in the order of the structure's list, and are given only where an element's atoms differ by 0.05 e or more.", "A Bader charge is not an oxidation state: in a salt it's usually smaller, and in an alloy it also counts how the atoms share the space.", "Our own script averages the atoms' charges, and gives any maximum of the density on a bond between two like atoms of a non-metal or metalloid to those atoms.", "Electrons between the atoms, as in an electride, count as an atom's unless the density has a maximum there.", "The values leave out spin–orbit coupling."], "structure": {"cell": {"a": 4.005, "c": 20.022}, "sites": [["Pd", "1a", 0, 0, 0], ["Pd", "2e", 0, 0.5, 0.5], ["Pd", "2g", 0, 0, 0.1993], ["Pd", "2g", 0, 0, 0.3998], ["Pd", "4i", 0, 0.5, 0.1], ["Pd", "4i", 0, 0.5, 0.3], ["Sn", "2h", 0.5, 0.5, 0.202], ["Sn", "2h", 0.5, 0.5, 0.4006], ["Sb", "1c", 0.5, 0.5, 0]], "relaxed_in": "r²SCAN", "starting_structure": "a calculated one from the Alexandria database"}, "values": {"mean_charges_e": {"Pd": -0.27, "Sn": 0.86, "Sb": 0.66}, "charges_of_unlike_sites_e": {"Pd1": -0.21, "Pd2": -0.29, "Pd3": -0.29, "Pd4": -0.29, "Pd5": -0.24, "Pd6": -0.29}, "mean_basin_volumes_Å3": {"Pd": 16.1, "Sn": 15.6, "Sb": 17.0}}, "ground_state": {"method": "r²SCAN", "program": "our DFT code", "energy_above_hull_meV_per_atom": 7, "magnetic_order": "none"}, "run_times": {"this_property": ["Our DFT code, r²SCAN single point with Bader charges (20 atoms, 676 k-points): 64 s on 16 vCPUs (Intel Xeon)."]}}